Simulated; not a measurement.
{"formula": "Ti4Sn2C", "space_group": "I4/mmm", "property": "electric field gradients and quadrupole couplings", "method": {"name": "r²SCAN", "program": "dft", "known_error": "In our tests on 74 crystals, 83 quadrupole couplings of various elements lay typically 10% from the measured ones, and within 25% four times in five, though small ones can be far off."}, "notes": ["The gradients are for atoms at rest. Vzz is the tensor's principal value of largest size. A coupling is the size of eQVzz/h, for the isotope's tabulated quadrupole moment Q (Stone, IAEA, INDC(NDS)-0833, 2021). A site's number counts its element's sites in the structure's order.", "Spin–orbit coupling is left out, which can move the gradients at and beside Sn. In our tests it moved some heavy elements' by next to nothing, and Bi's in Bi₂Se₃ by over half."], "caution": "Some of these results are doubtful; see the notes after them.", "values": {"sites": {"Ti1": {"Vzz_1e21_V_per_m2": -11.6, "asymmetry": 0.41, "Vzz_axis": "at right angles to c (towards a neighbouring C)", "isotope": "49Ti", "quadrupole_coupling_size_MHz": 69.4, "highest_NQR_line_MHz": 14.6}, "Ti2": {"Vzz_1e21_V_per_m2": -6.55, "asymmetry": 0.0, "Vzz_axis": "along c (towards a neighbouring C)", "isotope": "49Ti", "quadrupole_coupling_size_MHz": 39.1, "highest_NQR_line_MHz": 8.38}, "Sn": {"Vzz_1e21_V_per_m2": -2.56, "asymmetry": 0.0}, "C": {"Vzz_1e21_V_per_m2": 0.71, "asymmetry": 0.0}}}, "structure": {"cell": {"a": 4.133, "c": 14.242}, "sites": [["Ti", "4c", 0, 0.5, 0], ["Ti", "4e", 0, 0, 0.1501], ["Sn", "4e", 0, 0, 0.3517], ["C", "2a", 0, 0, 0]], "relaxed_in": "r²SCAN", "starting_structure": "a calculated one from the Alexandria database"}, "ground_state": {"method": "r²SCAN", "program": "dft", "energy_above_hull_meV_per_atom": 43, "magnetic_order": "none"}, "notes_on_the_results": {"notes": ["At Sn and C, a coarser mesh of k-points may change the gradient by up to a quarter, or by 0.04 × 10²¹ V/m² where it is small."]}, "run_times": {"this_property": ["r²SCAN single point with electric field gradients (7 atoms, 3,200 k-points): 11 s on 16 vCPUs (AMD EPYC).", "r²SCAN single point with electric field gradients (7 atoms, 1,728 k-points): 24 s on 4 vCPUs (AMD EPYC).", "Together these used 4.5 vCPU-minutes."]}}